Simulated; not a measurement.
{"formula": "Ga2Al2GeO8", "space_group": "C2/m", "property": "band gap under pressure", "method": {"name": "r²SCAN, from cells of slightly less and more volume with the shape and atoms relaxed, at 0 K", "program": "dft", "known_error": "In our tests of r²SCAN on nine mostly stiff crystals without moments, the gap's dE/d ln V was on average 1.0 eV from the measured one and its dE/dP 7 meV per GPa, though a soft crystal's error per GPa can be many times that."}, "notes": ["The remaining notes are on the crystal's structure and ground state.", "The gap in r²SCAN is typically 20 to 30% too narrow, by our tests."], "structure": {"cell": {"a": 11.919, "b": 2.943, "c": 9.282, "beta": 125.06}, "sites": [["Ga", "4i", 0.4603, 0, 0.2836], ["Al", "4i", 0.2438, 0, 0.6362], ["Ge", "2a", 0, 0, 0], ["O", "4i", 0.1155, 0, 0.6905], ["O", "4i", 0.1596, 0, 0.2228], ["O", "4i", 0.3517, 0, 0.5364], ["O", "4i", 0.4339, 0, 0.0677]], "relaxed_in": "r²SCAN", "starting_structure": "a calculated one from the Open Quantum Materials Database"}, "values": {"gap_slope_with_pressure_meV_per_GPa": 48.2, "gap_slope_with_log_volume_eV": -8.29, "least_direct_gap_slope_with_log_volume_eV": -8.55, "hydrostatic_bulk_modulus_GPa": 172}, "ground_state": {"method": "r²SCAN", "program": "dft", "energy_above_hull_meV_per_atom": 5, "band_gap_eV": 3.79, "magnetic_order": "none"}, "notes_on_the_results": {"notes": ["With 2% less and more volume (steps of 0.02 in ln V), and the shape and atoms relaxed, the pressure changes by +3.50 and −3.38 GPa, which is a bulk modulus of 172 GPa. Each 1% of volume changes a by 0.56%, b by 0.21% and c by 0.18%, and the angles too.", "The r²SCAN gap changes by +166 meV when squeezed and by −165 meV when stretched, so dE/d ln V is −8.29 eV and dE/dP is 48.2 meV per GPa.", "The least direct gap changes by +172 meV when squeezed and by −170 meV when stretched, so its dE/d ln V is −8.55 eV and its dE/dP is 49.7 meV per GPa."]}, "run_times": {"this_property": ["r²SCAN relaxation in a fixed cell, 9 runs (13 atoms, 300 k-points): from 11 s (2 steps) to 22 s (5 steps) on 16 vCPUs (AMD EPYC), summing to 2.3 min.", "r²SCAN single point with band energies, 3 runs (13 atoms, 81 k-points, bands at 64 k-points): 14 to 16 s each on 4 vCPUs (AMD EPYC), summing to 45 s.", "Together these used 40 vCPU-minutes."]}}